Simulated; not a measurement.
{"step": "Ti(N(CH3)2)3(Cp)* → Ti(N(CH3)2)2(Cp)* + N(CH3)2*", "covered_by": "H*, 24 in the cell, or 13.2 a nm²", "abbreviations": {"Cp": "cyclopentadienyl, C5H5"}, "face": "C54-TiSi₂(111)", "about": "Part of a network of reactions for the thermal atomic layer deposition of TiSi2 on itself. The slab was cut from the crystal at rev-vdW-DF2's lattice (a = 4.805, b = 8.267, c = 8.541 Å), and is 6.9 Å thick, with its lowest 42% of atoms held and Si outermost. In rev-vdW-DF2 it had the lowest surface energy of 26 endings of 9 low-index faces that aren't polar, each in its smallest cell, at chemical potentials midway between those of the film's equilibria with its two neighbouring solids. In rev-vdW-DF2's tests of this slab with Cl, CO and an adatom, a finer k-mesh than the energies' moved an energy of adsorption by up to 0.01 eV (1.1%), a wider cell (where the site was the same) by 0.006 eV (0.5%), and more held layers by 0.04 eV (3.5%), where the percentages are of those energies' mean size. The film is taken to be this form of the crystal, though it may grow in another, or be amorphous.", "method": "Plane-wave PAW DFT in our DFT code. rev-vdW-DF2 made the structures and vibrations, from starts that learned potentials proposed, and r²SCAN+rVV10, optB88-vdW and RPBE are single points on those structures. optB88-vdW is close kin to rev-vdW-DF2, so their agreement shows little. RPBE has no dispersion, so it binds large fragments too weakly, to the slab and to each other. A star marks what is adsorbed. Energies are electronic, with no zero-point energy unless they say so. PET-MAD ran with D3 dispersion. The slab is Ti32Si64, with its lowest 40 atoms held, in a cell of 1.82 nm² by 27.5 Å, with a dipole correction. Its k-mesh is 2×2 shifted for structures and 2×2 shifted for energies, which are extrapolated from a Gaussian smearing of 0.2 eV. Each energy had a search for lower electronic states. rev-vdW-DF2's also tested for a magnet, and the other methods have spin only where it found one. In a bond or a structure the slab's atoms are marked (s) and the layer's (l), and z is from the slab's highest atom under the layer alone. Atoms count as bonded within 1.22 times the sum of their covalent radii plus 0.1 Å, and hollows of different stacking aren't told apart. Wavenumbers are with the slab held still, so by the reduced mass the stretch of a bond to one of its atoms is too low, by up to about half where that atom is much the lighter. The layer is held still too, so the stretch of a heavy atom's bond to one of its light atoms can be several times too low. The layer's copies are spectators, and whatever the equation names is added to them. Every structure has that same count, which stay whole on the slab but are arranged anew, and its energy is taken against the layer alone, as its own search arranged it, which needn't be the lowest way. What is added can squeeze the spectators into the rest of a small cell, which can cost more than on a wide face at this coverage. Only a metal atom that is added, bare or in a complex, may bond to spectators, and not if one of its ligands is their like. Any other bond to one counts as another species, and so as another step. Whether such a layer would form, or last at a process's temperature, isn't tested here. Each reactant and product is at its lowest found, in a cell of its own with the whole layer. But Ti(N(CH3)2)3(Cp)* was sought by landing the free molecule, so a lower form may lie behind a barrier. A path may pass through such a form, and the values still count from the given one.", "the_layer_alone_in_rev-vdW-DF2": {"copies_by_their_bonds": {"H to 1 Si and 1 Ti": 18, "H to 1 Si": 5, "H to 1 Si and 2 Ti": 1}, "it_rebuilds_the_face": "It moves atoms of the slab by up to about 1.4 Å."}, "search": "The learned potential PET-MAD began 18 scans and 40 guesses with the bonds half made, tried tops in 64 further arrangements of the spectators, and refined the lowest. DFT tried 3 of its lowest paths, and a lower one may exist. Moves between sites, of the spectators too, are taken to be faster than the step.", "known_errors": ["Against 15 barriers of small molecules on Ru, Rh, Ir and NiAl, derived from measurements (three are those of functionals that match molecular beams, one of them RPBE), the mean absolute error was 0.41 eV (46% of the mean size) in rev-vdW-DF2, 0.50 (55%) in r²SCAN+rVV10, 0.35 (39%) in optB88-vdW and 0.16 (18%) in RPBE. On average rev-vdW-DF2 put the 7 from the gas 0.56 eV (77%) too low, the 5 splittings on the surface 0.29 eV (31%) too low and the 3 recombinations 0.28 eV (22%) too high. In rev-vdW-DF2, 29 differences between them of over 0.2 eV (0.87 on average) were 58% off, and 86% had the right sign. So rev-vdW-DF2 missed our pass mark (0.2 eV and 25%, with differences under 50% off and 85% right in sign). RPBE met it. Trends between faces are barely tested. No measured case had a halogen, a precursor or a large ligand, or was on Mo or a silicide.", "In all 26 whole reactions that were checked against tabulated enthalpies (of metal halides, carbonyls and RuO₄), all four methods put the way from the gaseous precursor to the film too far uphill, by a mean 1.6 to 1.9 eV a molecule (47% to 57% of the mean size). Their spread doesn't show this error, and how it's shared among the steps is unknown.", "That check is of clean faces. Among spectators only two values were checked, water's binding among O on Ru and CO's barrier to burning among O on Rh (with 0.44 of a layer, against the measured 0.5), and the mean absolute error was 0.18 eV (20% of the mean size) in rev-vdW-DF2, 0.33 (37%) in r²SCAN+rVV10, 0.18 (21%) in optB88-vdW and 0.27 (30%) in RPBE. These are too few for a pass.", "A lower arrangement may exist. A fragment that is no step's reactant has seldom had such a start.", "Of 161 random states and tops on covered faces, a search twice as long from another seed found one lower by over 0.1 eV for 29 (18%), by 1.12 eV at most, and only a higher one for 25. It found one for 1 of the 2 that had none.", "In 14 random cases with no spin in the narrower cells, VASP's r²SCAN+rVV10 gave the saddles' heights over their two ends within 0.008 eV of this program's on average (1.0% of their mean size), and 0.04 eV at worst."], "outcome": "The top is a saddle that was converged on DFT's forces, with a negative curvature along its mode. DFT relaxations from its two sides gave the structures before and after it. Those could stop at 0.05 eV/Å, so either may be a shelf and no true minimum.", "top_above_the_free_molecule_eV": {"covered": {"r²SCAN+rVV10": -0.07, "optB88-vdW": -0.38, "RPBE": 1.11, "signs": "differ, but only by RPBE's"}, "clean": {"rev-vdW-DF2": -0.51, "r²SCAN+rVV10": -0.55, "optB88-vdW": -0.62, "RPBE": 1.12}}, "rise_of_the_top_from_the_clean_face_eV": {"r²SCAN+rVV10": 0.48, "optB88-vdW": 0.24, "RPBE": -0.01, "signs": "too near zero to tell"}, "in_rev-vdW-DF2": {"apart": {}, "along_the_path": {"before": {"eV_against_the_top_on_the_structures_mesh": -0.77, "parting_Ti1–N6_Å": 2.25, "bonded": "N to 1 Si"}, "top": {"eV_against_the_top_on_the_structures_mesh": 0.0, "parting_Ti1–N6_Å": 3.51, "bonded": "N to 1 Si"}, "after": {"eV_against_the_top_on_the_structures_mesh": -0.09, "parting_Ti1–N6_Å": 4.43, "bonded": "N to 1 Si"}}, "at_the_top": {"bonds_to_the_slab_Å": {"N6–Si(s)": [1.79]}, "own_bonds_Å": {"C2–N6": 1.47, "N6–C7": 1.46, "Ti1–N15": 1.93, "C11–N15": 1.46, "N15–C16": 1.46, "Ti1–N24": 1.9, "C20–N24": 1.44, "Ti1–C25": 2.67, "N24–C25": 1.45, "Ti1–C29": 2.34, "Ti1–C31": 2.35, "C29–C31": 1.42, "Ti1–C33": 2.38, "C31–C33": 1.42, "Ti1–C35": 2.34, "C33–C35": 1.42, "Ti1–C37": 2.33, "C29–C37": 1.42, "C35–C37": 1.43}, "bader_charge_e": -0.34, "bader_charges_e": {"Ti1": 1.73, "C2": 0.32, "N6": -1.38, "C7": 0.33, "C11": 0.33, "N15": -1.11, "C16": 0.33, "C20": 0.37, "N24": -1.11, "C25": 0.31, "C29": -0.16, "C31": -0.16, "C33": -0.12, "C35": -0.15, "C37": -0.14}, "work_function_eV": {"the_layer_alone": 4.49, "with_it": 3.26}, "moment_of_the_cell_μB": 0.49, "to_the_nearest_spectators_Å": ["H4–H(l) 2.08", "H9–H(l) 2.19", "H14–H(l) 2.27"], "structure_Å": "Ti1 0.00 0.00 4.09; C2 1.66 -2.79 2.18; H3 2.09 -3.73 1.79; H4 2.32 -1.96 1.91; H5 1.65 -2.87 3.28; N6 0.30 -2.54 1.69; C7 -0.66 -3.45 2.32; H8 -0.57 -3.37 3.42; H9 -1.69 -3.18 2.04; H10 -0.50 -4.51 2.05; C11 2.71 0.99 3.13; H12 3.06 1.98 3.49; H13 2.17 1.13 2.19; H14 3.62 0.39 2.90; N15 1.90 0.32 4.14; C16 2.70 0.06 5.33; H17 3.16 0.99 5.71; H18 3.53 -0.64 5.09; H19 2.10 -0.38 6.14; C20 -1.71 -0.52 6.70; H21 -2.20 0.45 6.55; H22 -2.48 -1.31 6.65; H23 -1.29 -0.53 7.72; N24 -0.68 -0.72 5.71; C25 0.02 -1.99 5.86; H26 0.76 -2.13 5.05; H27 -0.67 -2.85 5.83; H28 0.59 -2.04 6.81; C29 -0.55 1.13 2.12; H30 0.09 0.99 1.25; C31 -1.66 0.32 2.46; H32 -2.04 -0.52 1.87; C33 -2.20 0.81 3.68; H34 -3.06 0.39 4.20; C35 -1.39 1.89 4.12; H36 -1.52 2.46 5.03; C37 -0.37 2.10 3.14; H38 0.41 2.85 3.18; Si(s) 0.06 -2.08 -0.03; H(l) 2.86 -2.23 -0.09; H(l) -1.85 -4.00 0.02; H(l) 4.54 -1.04 1.41"}}, "notes": ["In rev-vdW-DF2 the reactant's state has a rearranged layer and slab, which by themselves lie 0.55 eV below those against which the top is taken. The path wasn't joined to it, so no energy or rate is taken from that state."], "notes_on_the_results": {"doubts": ["The top, with the layer, moves an atom of the slab by about 1.39 Å, so it doesn't simply lie on the face as that was cut."]}, "run_times": ["a search for a fragment's layers with the learned potential PET-MAD (139 atoms): 2,913 s on 16 vCPUs (AMD EPYC).", "anneals by molecular dynamics, and relaxations with a learned potential, and not DFT (120 atoms): 164 s on one shared H100.", "relaxations with a learned potential, and not DFT (120 atoms): 1 s on one shared H100.", "rev-vdW-DF2 relaxation of a slab in our DFT code, 5 runs (120 atoms): 75 to 161 s each on 16 vCPUs (AMD EPYC, Intel Xeon).", "rev-vdW-DF2 single point on a slab in our DFT code, with a search for lower electronic states, 4 runs (120 to 158 atoms): 47 to 191 s each on 16 vCPUs (AMD EPYC, Intel Xeon).", "a search for a fragment's poses with the learned potential PET-MAD (134 atoms): 1,696 s on 16 vCPUs (AMD EPYC).", "a search for a step's saddles with the learned potential PET-MAD, 2 runs (134 to 158 atoms): 3,176 to 3,873 s each on 16 vCPUs (AMD EPYC).", "a search for a fragment's poses among spectators with the learned potential PET-MAD (158 atoms): 1,324 s on 16 vCPUs (AMD EPYC).", "rev-vdW-DF2 search for a saddle and its ends in our DFT code, with the learned potential PET-MAD choosing the steps (158 atoms): 6,025 s on 16 vCPUs (Intel Xeon).", "r²SCAN+rVV10 single point on a slab in our DFT code, with a search for lower electronic states, 2 runs (120 to 158 atoms): 116 to 442 s each on 16 vCPUs (AMD EPYC, Intel Xeon).", "optB88-vdW single point on a slab in our DFT code, with a search for lower electronic states, 2 runs (120 to 158 atoms): 78 to 483 s each on 16 vCPUs (Intel Xeon).", "RPBE single point on a slab in our DFT code, with a search for lower electronic states, 2 runs (120 to 158 atoms): 38 to 179 s each on 16 vCPUs (AMD EPYC, Intel Xeon).", "rev-vdW-DF2 force constants of an adsorbate by finite differences in our DFT code, 7 runs (158 atoms): 1,070 to 4,623 s each on 16 vCPUs (AMD EPYC, Intel Xeon)."]}